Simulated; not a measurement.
{"material": "amorphous Si₄₀Al₃₆La₂₄ oxide", "nominal_atomic_percent": {"Al": 13.33, "La": 8.89, "O": 62.96, "Si": 14.81}, "how_its_cells_were_made": "The learned potential PET-MAD-S 1.6 cooled 6 melts of about 99 atoms (starting temperature 3600 to 4300 K) at 79 to 95 K/ps, with its pressure corrected to DFT's, to 45% of their starting temperature, and then to 300 K in a few ps. VASP, in r²SCAN+rVV10 without spin, then relaxed each glass's atoms and volume at 0 K. Springs kept the hot anions from pairing. So fast a quench leaves more disorder than a real glass has, and the composition may really crystallise or unmix.", "cells": 6, "density": {"method": "The volume that VASP's r²SCAN+rVV10 gave after the learned potential's quench.", "known_error": "It was 4% from the measured density (root mean square) in 45 oxide glasses and dense films.", "g_per_cm3": 3.78}, "thermal_conductivity": {"method": "Calculated by the harmonic theory of Allen and Feldman, in r²SCAN+rVV10 without spin, by our plane-wave PAW DFT code. That relaxed each cell's atoms again at its volume, to 0.003 eV/Å, and found its force constants by perturbation theory, at 500 eV and Γ. They were interpolated to 4×4×4 wavevectors, with the long-ranged forces of the Born charges. A mode's diffusivity sums its couplings to the others by the heat flux, and we gave that sum's delta function a Gaussian's standard deviation of 1.3 to 1.4 meV, which is four spacings of the lower half of the modes. The modes have Bose–Einstein statistics, and the structure is frozen at every temperature. Anharmonicity, the long free paths of sound waves, any electrons' heat and a film's interfaces are left out.", "known_error": "It usually reads low, and it failed its check on films. For about 55 bulk oxide glasses at room temperature, it gave a median 0.8 of the measured value, and 0.65 to 1.1 for eight in ten. About a quarter of those were measured as diffusivities, which we multiplied by our own heat capacities. For 19 oxide and nitride films the median was 0.8 too, but that range was 0.5 to 1.6, and it predicted the changes between one laboratory's films no better than assuming none. In–Zn and In–Ga–Zn oxides read 0.45 to 0.75, and no oxide of Hf or Zr could be checked. Other temperatures are nearly unchecked, and the cold values can be much lower still, as Si₃N₄'s was at 100 K.", "numerical_tests": "In tests on three to fourteen oxide cells each, other k-points, a higher cutoff or HSE06 moved the value at 300 K by under 2%. Twice the atoms moved Al₂O₃'s by 2%, and SiO₂'s by −1 ± 8%. VASP's force constants, with our own sum, agreed within 3% in two cells.", "cautions": ["Some of these results are doubtful; see the notes after them."], "at_300_k_w_per_m_k": 0.781, "its_standard_error_over_the_cells": 0.03, "by_cell_at_300_k_w_per_m_k": {"1": 0.743, "2": 0.722, "3": 0.867, "4": 0.853, "5": 0.73, "6": 0.77}, "thermal_diffusivity_at_300_k_mm2_per_s": 0.379, "by_temperature_w_per_m_k": {"100 K": 0.38, "150 K": 0.533, "200 K": 0.643, "250 K": 0.722, "300 K": 0.781, "400 K": 0.858, "500 K": 0.904, "600 K": 0.934}, "notes_on_the_results": {"cautions": ["In cell 1, some interpolated modes away from Γ are imaginary, and are left out."]}}, "minimum_thermal_conductivity": {"method": "Cahill and Pohl's formula, for comparison, with the speeds of sound from Voigt's averages of VASP's r²SCAN+rVV10 elastic constants. For those a learned potential proposed how the ions follow a strain.", "known_error": "For about 75 oxides and nitrides, the value at 300 K was a median 1.0 times the measured one, and 0.7 to 1.6 for eight in ten. Such cells' Young's moduli average about a fifth under the measured ones, so the speeds are probably a tenth low.", "longitudinal_and_transverse_speeds_km_per_s": [5.35, 2.88], "at_300_k_w_per_m_k": 0.97, "at_high_temperature_w_per_m_k": 1.1}, "thermodynamics": {"method": "Our harmonic sums over the same r²SCAN+rVV10 modes of our DFT code, at constant volume.", "known_error": "They weren't checked against measurements. They leave out anharmonicity, expansion, the glass transition and the configurational entropy.", "heat_capacity_j_per_g_k": {"100 K": 0.212, "150 K": 0.322, "200 K": 0.413, "250 K": 0.486, "300 K": 0.546, "400 K": 0.631, "500 K": 0.686, "600 K": 0.721}, "vibrational_entropy_at_300_k_j_per_k_and_mole_of_atoms": 16.7, "zero_point_energy_mev_per_atom": 88.0}, "vibrations": {"method": "Our sums over the same harmonic r²SCAN+rVV10 modes and Allen–Feldman diffusivities of our DFT code, with the cells pooled. A participation ratio is 1 where all atoms share a mode's energy equally.", "known_error": "They weren't checked against measurements. In four cells of various glasses, VASP's wavenumbers agreed within about 5 cm⁻¹ (root mean square). So small a cell describes the lowest band poorly, and overstates a localised mode's participation ratio.", "columns": ["per cent of the modes", "their mean diffusivity in mm²/s", "per cent of the conductivity at 300 K", "their mean participation ratio at Γ", "per cent of the infrared intensity at Γ, by the Born charges of every cell"], "by_wavenumber_per_cm": {"0 to 100": [7.7, 0.619, 18.9, 0.18, 1.1], "100 to 200": [14.7, 0.444, 25.0, 0.38, 4.1], "200 to 300": [13.6, 0.395, 19.1, 0.45, 5.1], "300 to 400": [12.9, 0.382, 15.7, 0.43, 8.6], "400 to 500": [11.3, 0.323, 10.2, 0.41, 10.0], "500 to 600": [7.9, 0.24, 4.4, 0.33, 6.5], "600 to 700": [7.1, 0.221, 3.0, 0.28, 8.9], "700 to 800": [5.5, 0.158, 1.3, 0.2, 9.0], "800 to 900": [5.0, 0.094, 0.5, 0.1, 11.8], "900 to 1000": [7.0, 0.158, 1.0, 0.14, 18.0], "1000 to 1100": [5.6, 0.193, 0.7, 0.12, 13.0], "1100 to 1200": [1.5, 0.17, 0.1, 0.06, 3.9]}}, "dielectric_response": {"method": "Perturbation theory in r²SCAN+rVV10 by our DFT code, on a shifted 2×2×2 mesh, with the ions' part from the harmonic modes at Γ. One soft mode can dominate that part in a cell, so these are medians over every cell.", "known_error": "These weren't themselves checked against measurements. In 356 oxide cells both constants were a median 2% above those of a method in VASP, whose static constant erred by about 25% against measured oxides. That one was 1.6 to 1.8 times too high for five of nine films with much La or Zr, and only 0.4 to 0.6 of the four highest measured constants, those of Nb₂O₅, SrTa₂O₆, LaLuO₃ and a bismuth borate.", "electronic_dielectric_constant": 2.9, "static_dielectric_constant": 10.4, "mean_born_charges_e": {"Al": 2.73, "La": 3.95, "O": -1.88, "Si": 3.19}}, "run_times": ["r²SCAN+rVV10 relaxation, perturbation theory with a field and Allen–Feldman sums in our DFT code, 6 runs (97 to 100 atoms): 448 to 508 s each on 16 vCPUs (AMD EPYC)."]}